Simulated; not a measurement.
{"material": "amorphous Hf₀.₆Mg₀.₄O₁.₆ on GaN", "family": "amorphous insulators on GaN and silicon carbide", "design": {"channel": "GaN", "host": "Hf", "guest": "Mg", "share": 0.4, "nitrogen": 0}, "what": "one periodic stack of amorphous Hf₀.₆Mg₀.₄O₁.₆ and GaN(0001), with two interfaces", "formula": "Ga120Hf27Mg18H18N120O81", "method": "Quenched from the melt with the learned potential PET-MAD, and partly relaxed in r²SCAN with the channel's inner planes held. The barriers use this stack's line-up, HSE06 edges for the channel, and dielectric-dependent PBE0 edges for the vibrating glass. The channel is two mirrored halves, whose backs are capped with hydrogen and face each other across a gap.", "check_against_measurements": {"summary": "Barriers for holes were compared with 18 photoemission values from three groups, mostly of simple oxides on GaN. A change of insulator within one group's values was 0.63 eV off, against 1.03 eV for predicting no change, but among the metal oxides alone it was hardly better than predicting no change. Barriers for electrons failed the same check (1.6 eV off, no better than no change), and oxynitrides, the interface's own dipole and the other properties are unchecked.", "properties": {"barrier for holes": {"bar": "missed, with an error in a change of 0.63 eV, where 0.5 was allowed and predicting no change gives 1.03", "least_change_taken_as_resolved": "0.65 eV"}}, "failed": {"barrier for electrons": "an error in a change of 1.63 eV, against a bar of 0.50 and 1.60 for predicting no change"}}, "known_limit": "Against 12 measured cases on GaN and SiC, ten of this method's conduction edges were within about 0.8 eV, as often high as low. MgO's was about 3 eV too low, and that of an oxide of Al and Ti 1.5 eV too high. So a change in the barrier for electrons between insulators was no better than predicting none.", "caveats": ["By our own rule, a cell is partly crystallised if its cations' strongest Bragg peak is over half a perfect crystal's. Glassy ones have 0.15 to 0.4 of it, and some lie between.", "The hybrid's gaps of these glasses can miss those of real films by about 2 eV either way. Silica's is 9.9 eV against a measured 8.9 (Afanas'ev and Stesmans, 2000), and MgO's barriers on GaN are 2.3 eV for holes and 0.1 for electrons, against a measured 1.2 and 2.8 (Supardan and colleagues, 2019)."], "against_photoemission": "This very pair wasn't compared. In the check's HfO₂ on GaN, the barrier for holes is 0.31 eV above the median of 2 series of measurements (whose values span 1.3 eV). This design may miss by another amount.", "quench_ps": 13.8, "partly_crystallised": false, "strongest_bragg_peak_of_the_cations": 0.476, "barriers_ev": {"electrons": 1.777, "holes": 1.309}, "r2scan_gap_at_one_k_point_ev": 2.429, "largest_force_left_ev_angstrom": 0.087, "structure_from_learned_potential": {"lattice_angstrom": [[9.567, 5.524, 0.0], [-9.567, 5.524, 0.0], [0.0, 0.0, 46.084]], "sites_fractional": [["Ga", 0.998, 0.4996, 0.6081], ["Ga", 0.1555, 0.8247, 0.6104], ["Ga", 0.9903, 0.9977, 0.6079], ["Ga", 0.1611, 0.3318, 0.609], ["Ga", 0.3233, 0.66, 0.6111], ["Ga", 0.327, 0.1614, 0.6066], ["Ga", 0.4906, 0.4957, 0.6095], ["Ga", 0.6584, 0.829, 0.6083], ["Ga", 0.4904, 0.9925, 0.6082], ["Ga", 0.6572, 0.33, 0.608], ["Ga", 0.8239, 0.6634, 0.6097], ["Ga", 0.827, 0.1679, 0.6096], ["N", 0.1627, 0.6652, 0.5953], ["N", 0.3228, 0.9915, 0.5948], ["N", 0.16, 0.1629, 0.5944], ["N", 0.3276, 0.4991, 0.595], ["N", 0.4905, 0.826, 0.5951], ["N", 0.4928, 0.331, 0.5945], ["N", 0.6584, 0.6626, 0.5949], ["N", 0.8237, 0.9993, 0.5951], ["N", 0.6574, 0.1621, 0.5953], ["N", 0.8281, 0.4979, 0.5955], ["N", 0.993, 0.8297, 0.5956], ["N", 0.9937, 0.3312, 0.5948], ["Ga", 0.1671, 0.667, 0.5528], ["Ga", 0.3317, 0.9983, 0.5525], ["Ga", 0.1657, 0.1665, 0.5523], ["Ga", 0.3329, 0.5005, 0.5529], ["Ga", 0.4984, 0.8317, 0.5528], ["Ga", 0.4994, 0.3337, 0.5522], ["Ga", 0.6657, 0.6661, 0.5527], ["Ga", 0.8319, 0.0001, 0.5526], ["Ga", 0.6657, 0.1658, 0.5527], ["Ga", 0.833, 0.5002, 0.5528], ["Ga", 0.9995, 0.8327, 0.5529], ["Ga", 0.9995, 0.3329, 0.5525], ["N", 0.0, 0.5, 0.5386], ["N", 0.1667, 0.8333, 0.5386], ["N", 0.0, 0.0, 0.5386], ["N", 0.1667, 0.3333, 0.5386], ["N", 0.3333, 0.6667, 0.5386], ["N", 0.3333, 0.1667, 0.5386], ["N", 0.5, 0.5, 0.5386], ["N", 0.6667, 0.8333, 0.5386], ["N", 0.5, 0.0, 0.5386], ["N", 0.6667, 0.3333, 0.5386], ["N", 0.8333, 0.6667, 0.5386], ["N", 0.8333, 0.1667, 0.5386], ["Ga", 0.0, 0.5, 0.4961], ["Ga", 0.1667, 0.8333, 0.4961], ["Ga", 0.0, 0.0, 0.4961], ["Ga", 0.1667, 0.3333, 0.4961], ["Ga", 0.3333, 0.6667, 0.4961], ["Ga", 0.3333, 0.1667, 0.4961], ["Ga", 0.5, 0.5, 0.4961], ["Ga", 0.6667, 0.8333, 0.4961], ["Ga", 0.5, 0.0, 0.4961], ["Ga", 0.6667, 0.3333, 0.4961], ["Ga", 0.8333, 0.6667, 0.4961], ["Ga", 0.8333, 0.1667, 0.4961], ["N", 0.1667, 0.6667, 0.4822], ["N", 0.3333, 1.0, 0.4822], ["N", 0.1667, 0.1667, 0.4822], ["N", 0.3333, 0.5, 0.4822], ["N", 0.5, 0.8333, 0.4822], ["N", 0.5, 0.3333, 0.4822], ["N", 0.6667, 0.6667, 0.4822], ["N", 0.8333, 1.0, 0.4822], ["N", 0.6667, 0.1667, 0.4822], ["N", 0.8333, 0.5, 0.4822], ["N", 0.0, 0.8333, 0.4822], ["N", 1.0, 0.3333, 0.4822], ["Ga", 0.1667, 0.6667, 0.4398], ["Ga", 0.3333, 1.0, 0.4398], ["Ga", 0.1667, 0.1667, 0.4398], ["Ga", 0.3333, 0.5, 0.4398], ["Ga", 0.5, 0.8333, 0.4398], ["Ga", 0.5, 0.3333, 0.4398], ["Ga", 0.6667, 0.6667, 0.4398], ["Ga", 0.8333, 1.0, 0.4398], ["Ga", 0.6667, 0.1667, 0.4398], ["Ga", 0.8333, 0.5, 0.4398], ["Ga", 0.0, 0.8333, 0.4398], ["Ga", 1.0, 0.3333, 0.4398], ["N", 0.0, 0.5, 0.4259], ["N", 0.1667, 0.8333, 0.4259], ["N", 0.0, 0.0, 0.4259], ["N", 0.1667, 0.3333, 0.4259], ["N", 0.3333, 0.6667, 0.4259], ["N", 0.3333, 0.1667, 0.4259], ["N", 0.5, 0.5, 0.4259], ["N", 0.6667, 0.8333, 0.4259], ["N", 0.5, 0.0, 0.4259], ["N", 0.6667, 0.3333, 0.4259], ["N", 0.8333, 0.6667, 0.4259], ["N", 0.8333, 0.1667, 0.4259], ["Ga", 0.0, 0.5, 0.3834], ["Ga", 0.1667, 0.8333, 0.3834], ["Ga", 0.0, 0.0, 0.3834], ["Ga", 0.1667, 0.3333, 0.3834], ["Ga", 0.3333, 0.6667, 0.3834], ["Ga", 0.3333, 0.1667, 0.3834], ["Ga", 0.5, 0.5, 0.3834], ["Ga", 0.6667, 0.8333, 0.3834], ["Ga", 0.5, 0.0, 0.3834], ["Ga", 0.6667, 0.3333, 0.3834], ["Ga", 0.8333, 0.6667, 0.3834], ["Ga", 0.8333, 0.1667, 0.3834], ["N", 0.1667, 0.6667, 0.3695], ["N", 0.3333, 1.0, 0.3695], ["N", 0.1667, 0.1667, 0.3695], ["N", 0.3333, 0.5, 0.3695], ["N", 0.5, 0.8333, 0.3695], ["N", 0.5, 0.3333, 0.3695], ["N", 0.6667, 0.6667, 0.3695], ["N", 0.8333, 1.0, 0.3695], ["N", 0.6667, 0.1667, 0.3695], ["N", 0.8333, 0.5, 0.3695], ["N", 0.0, 0.8333, 0.3695], ["N", 1.0, 0.3333, 0.3695], ["H", 0.3333, 1.0, 0.3474], ["H", 0.1667, 0.1667, 0.3474], ["H", 0.3333, 0.5, 0.3474], ["H", 0.5, 0.8333, 0.3474], ["H", 0.6667, 0.6667, 0.3474], ["H", 0.6667, 0.1667, 0.3474], ["H", 0.8333, 0.5, 0.3474], ["H", 0.0, 0.8333, 0.3474], ["H", 1.0, 0.3333, 0.3474], ["Ga", 0.0056, 0.5031, 0.999], ["Ga", 0.1721, 0.8356, 0.9995], ["Ga", 0.0073, 0.0048, 0.0029], ["Ga", 0.1744, 0.3385, 0.0011], ["Ga", 0.3363, 0.6674, 0.9982], ["Ga", 0.3373, 0.1702, 0.0016], ["Ga", 0.5112, 0.505, 0.9964], ["Ga", 0.6697, 0.8366, 0.0023], ["Ga", 0.5047, 0.9995, 0.0016], ["Ga", 0.6743, 0.3363, 0.0007], ["Ga", 0.8404, 0.6676, 0.0011], ["Ga", 0.8373, 0.1696, 0.0011], ["N", 0.1704, 0.6681, 0.0135], ["N", 0.3378, 0.0021, 0.014], ["N", 0.1724, 0.1717, 0.0153], ["N", 0.3442, 0.5053, 0.0127], ["N", 0.5007, 0.8315, 0.0143], ["N", 0.5069, 0.3387, 0.0133], ["N", 0.672, 0.6687, 0.0132], ["N", 0.8379, 0.0037, 0.015], ["N", 0.67, 0.167, 0.0147], ["N", 0.84, 0.5022, 0.0142], ["N", 0.0064, 0.8357, 0.0145], ["N", 0.005, 0.3369, 0.0137], ["Ga", 0.1672, 0.6667, 0.0559], ["Ga", 0.3335, 0.9999, 0.0564], ["Ga", 0.1676, 0.1678, 0.0572], ["Ga", 0.3359, 0.5016, 0.0555], ["Ga", 0.4992, 0.8325, 0.0566], ["Ga", 0.5013, 0.335, 0.0559], ["Ga", 0.6666, 0.6657, 0.0561], ["Ga", 0.8339, 0.0008, 0.057], ["Ga", 0.667, 0.1667, 0.0568], ["Ga", 0.8346, 0.5002, 0.0565], ["Ga", 0.0011, 0.8333, 0.0567], ["Ga", 0.0008, 0.3342, 0.0563], ["N", 0.0, 0.5, 0.0702], ["N", 0.1667, 0.8333, 0.0702], ["N", 0.0, 0.0, 0.0702], ["N", 0.1667, 0.3333, 0.0702], ["N", 0.3333, 0.6667, 0.0702], ["N", 0.3333, 0.1667, 0.0702], ["N", 0.5, 0.5, 0.0702], ["N", 0.6667, 0.8333, 0.0702], ["N", 0.5, 0.0, 0.0702], ["N", 0.6667, 0.3333, 0.0702], ["N", 0.8333, 0.6667, 0.0702], ["N", 0.8333, 0.1667, 0.0702], ["Ga", 0.0, 0.5, 0.1127], ["Ga", 0.1667, 0.8333, 0.1127], ["Ga", 0.0, 0.0, 0.1127], ["Ga", 0.1667, 0.3333, 0.1127], ["Ga", 0.3333, 0.6667, 0.1127], ["Ga", 0.3333, 0.1667, 0.1127], ["Ga", 0.5, 0.5, 0.1127], ["Ga", 0.6667, 0.8333, 0.1127], ["Ga", 0.5, 0.0, 0.1127], ["Ga", 0.6667, 0.3333, 0.1127], ["Ga", 0.8333, 0.6667, 0.1127], ["Ga", 0.8333, 0.1667, 0.1127], ["N", 0.1667, 0.6667, 0.1266], ["N", 0.3333, 1.0, 0.1266], ["N", 0.1667, 0.1667, 0.1266], ["N", 0.3333, 0.5, 0.1266], ["N", 0.5, 0.8333, 0.1266], ["N", 0.5, 0.3333, 0.1266], ["N", 0.6667, 0.6667, 0.1266], ["N", 0.8333, 1.0, 0.1266], ["N", 0.6667, 0.1667, 0.1266], ["N", 0.8333, 0.5, 0.1266], ["N", 0.0, 0.8333, 0.1266], ["N", 1.0, 0.3333, 0.1266], ["Ga", 0.1667, 0.6667, 0.1691], ["Ga", 0.3333, 1.0, 0.1691], ["Ga", 0.1667, 0.1667, 0.1691], ["Ga", 0.3333, 0.5, 0.1691], ["Ga", 0.5, 0.8333, 0.1691], ["Ga", 0.5, 0.3333, 0.1691], ["Ga", 0.6667, 0.6667, 0.1691], ["Ga", 0.8333, 1.0, 0.1691], ["Ga", 0.6667, 0.1667, 0.1691], ["Ga", 0.8333, 0.5, 0.1691], ["Ga", 0.0, 0.8333, 0.1691], ["Ga", 1.0, 0.3333, 0.1691], ["N", 0.0, 0.5, 0.183], ["N", 0.1667, 0.8333, 0.183], ["N", 0.0, 0.0, 0.183], ["N", 0.1667, 0.3333, 0.183], ["N", 0.3333, 0.6667, 0.183], ["N", 0.3333, 0.1667, 0.183], ["N", 0.5, 0.5, 0.183], ["N", 0.6667, 0.8333, 0.183], ["N", 0.5, 0.0, 0.183], ["N", 0.6667, 0.3333, 0.183], ["N", 0.8333, 0.6667, 0.183], ["N", 0.8333, 0.1667, 0.183], ["Ga", 0.0, 0.5, 0.2254], ["Ga", 0.1667, 0.8333, 0.2254], ["Ga", 0.0, 0.0, 0.2254], ["Ga", 0.1667, 0.3333, 0.2254], ["Ga", 0.3333, 0.6667, 0.2254], ["Ga", 0.3333, 0.1667, 0.2254], ["Ga", 0.5, 0.5, 0.2254], ["Ga", 0.6667, 0.8333, 0.2254], ["Ga", 0.5, 0.0, 0.2254], ["Ga", 0.6667, 0.3333, 0.2254], ["Ga", 0.8333, 0.6667, 0.2254], ["Ga", 0.8333, 0.1667, 0.2254], ["N", 0.1667, 0.6667, 0.2393], ["N", 0.3333, 1.0, 0.2393], ["N", 0.1667, 0.1667, 0.2393], ["N", 0.3333, 0.5, 0.2393], ["N", 0.5, 0.8333, 0.2393], ["N", 0.5, 0.3333, 0.2393], ["N", 0.6667, 0.6667, 0.2393], ["N", 0.8333, 1.0, 0.2393], ["N", 0.6667, 0.1667, 0.2393], ["N", 0.8333, 0.5, 0.2393], ["N", 0.0, 0.8333, 0.2393], ["N", 1.0, 0.3333, 0.2393], ["H", 0.3333, 1.0, 0.2615], ["H", 0.1667, 0.1667, 0.2615], ["H", 0.3333, 0.5, 0.2615], ["H", 0.5, 0.8333, 0.2615], ["H", 0.6667, 0.6667, 0.2615], ["H", 0.6667, 0.1667, 0.2615], ["H", 0.8333, 0.5, 0.2615], ["H", 0.0, 0.8333, 0.2615], ["H", 1.0, 0.3333, 0.2615], ["O", 0.1367, 0.8081, 0.6522], ["O", 0.6932, 0.6174, 0.7443], ["O", 0.3579, 0.0134, 0.9174], ["O", 0.5652, 0.044, 0.8627], ["O", 0.2898, 0.2754, 0.6953], ["Mg", 0.9225, 0.0738, 0.8345], ["Mg", 0.497, 0.145, 0.8888], ["Hf", 0.4266, 0.0192, 0.8306], ["O", 0.2951, 0.0482, 0.8028], ["O", 0.3209, 0.6716, 0.9584], ["O", 0.8049, 0.2957, 0.7092], ["O", 0.6053, 0.5095, 0.8713], ["Hf", 0.913, 0.871, 0.8788], ["Mg", 0.185, 0.0132, 0.9357], ["O", 0.5783, 0.1521, 0.8003], ["O", 0.6561, 0.3309, 0.6484], ["O", 0.7673, 0.9135, 0.8579], ["Hf", 0.8074, 0.9356, 0.7311], ["O", 0.1413, 0.988, 0.6905], ["O", 0.0023, 0.5037, 0.6488], ["O", 0.1842, 0.3437, 0.9611], ["O", 0.2873, 0.742, 0.7769], ["Mg", 0.4769, 0.3085, 0.6734], ["O", 0.4519, 0.9531, 0.6475], ["Mg", 0.3017, 0.4645, 0.6752], ["O", 0.4998, 0.9985, 0.7525], ["O", 0.4449, 0.5947, 0.8011], ["O", 0.3378, 0.1746, 0.9616], ["O", 0.9602, 0.113, 0.7063], ["O", 0.0531, 0.0699, 0.8669], ["Hf", 0.6463, 0.6361, 0.6765], ["Hf", 0.6588, 0.5146, 0.9122], ["Hf", 0.1127, 0.6265, 0.6879], ["O", 0.4467, 0.6628, 0.8534], ["Hf", 0.4756, 0.4953, 0.8403], ["O", 0.9063, 0.5518, 0.6959], ["O", 0.802, 0.8256, 0.6957], ["Hf", 0.6218, 0.1229, 0.7202], ["Mg", 0.6852, 0.3676, 0.7937], ["O", 0.8282, 0.1393, 0.8072], ["Mg", 0.3095, 0.8435, 0.7406], ["O", 0.671, 0.8514, 0.7661], ["Hf", 0.8271, 0.36, 0.6675], ["O", 0.5119, 0.9927, 0.9609], ["Hf", 0.3372, 0.6889, 0.8145], ["O", 0.1394, 0.2633, 0.7476], ["Hf", 0.748, 0.4814, 0.7301], ["O", 0.3192, 0.8236, 0.6971], ["O", 0.007, 0.2801, 0.8502], ["Mg", 0.4355, 0.1326, 0.7689], ["Hf", 0.6571, 0.0207, 0.7845], ["O", 0.1696, 0.1762, 0.9163], ["Mg", 0.9692, 0.8422, 0.6692], ["O", 0.1164, 0.6824, 0.7321], ["Hf", 0.9953, 0.2939, 0.7317], ["Mg", 0.0114, 0.1725, 0.9411], ["O", 0.2893, 0.3332, 0.85], ["Hf", 0.4811, 0.8098, 0.6739], ["O", 0.8472, 0.0031, 0.9171], ["O", 0.3278, 0.1466, 0.647], ["O", 0.9795, 0.9556, 0.749], ["O", 0.2515, 0.039, 0.7485], ["Hf", 0.1358, 0.2834, 0.8825], ["O", 0.489, 0.4888, 0.6497], ["O", 0.0126, 0.8604, 0.9156], ["O", 0.8402, 0.1739, 0.9601], ["Mg", 0.1761, 0.5018, 0.9347], ["Hf", 0.8435, 0.3438, 0.933], ["O", 0.1712, 0.3272, 0.6476], ["Hf", 0.3104, 0.9835, 0.6722], ["O", 0.4977, 0.3103, 0.9142], ["O", 0.4803, 0.6485, 0.6937], ["O", 0.0578, 0.0533, 0.8104], ["O", 0.2907, 0.4447, 0.9069], ["O", 0.8231, 0.186, 0.6503], ["Hf", 0.6369, 0.654, 0.7825], ["O", 0.8321, 0.502, 0.9127], ["O", 0.6108, 0.2883, 0.7483], ["Mg", 0.5074, 0.1719, 0.9446], ["O", 0.3089, 0.6485, 0.6523], ["Hf", 0.5727, 0.867, 0.864], ["O", 0.8527, 0.6791, 0.9609], ["O", 0.5317, 0.8887, 0.8166], ["O", 0.5227, 0.4997, 0.9549], ["O", 0.6458, 0.8304, 0.649], ["O", 0.374, 0.1223, 0.857], ["Mg", 0.8225, 0.0168, 0.6687], ["Hf", 0.3361, 0.8322, 0.9328], ["Mg", 0.1595, 0.1602, 0.6621], ["O", 0.0086, 0.3247, 0.9136], ["O", 0.2969, 0.8138, 0.8436], ["O", 0.1797, 0.8388, 0.959], ["O", 0.0129, 0.01, 0.9627], ["Hf", 0.6788, 0.0057, 0.934], ["O", 0.81, 0.6794, 0.6491], ["Hf", 0.0992, 0.9483, 0.7831], ["O", 0.6236, 0.466, 0.6957], ["Mg", 0.1434, 0.7529, 0.871], ["O", 0.1716, 0.6917, 0.9092], ["O", 0.046, 0.7546, 0.7949], ["Mg", 0.222, 0.1324, 0.8376], ["Mg", 0.0085, 0.6765, 0.9359], ["O", 0.7839, 0.7354, 0.8097], ["O", 0.8423, 0.4384, 0.8226], ["O", 0.9782, 0.0044, 0.6477], ["Hf", 0.9553, 0.3519, 0.8157], ["O", 0.1129, 0.4554, 0.702], ["O", 0.4763, 0.1304, 0.6957], ["Hf", 0.8463, 0.842, 0.9429], ["O", 0.6875, 0.3255, 0.9614], ["O", 0.996, 0.3906, 0.7697], ["Hf", 0.0652, 0.6069, 0.7723], ["O", 0.688, 0.8589, 0.9622], ["Mg", 0.8849, 0.645, 0.8231], ["Hf", 0.1619, 0.1268, 0.7237], ["O", 0.7433, 0.727, 0.9071], ["O", 0.7889, 0.1125, 0.7472], ["O", 0.6699, 0.1722, 0.916], ["O", 0.8524, 0.5213, 0.7675], ["O", 0.6463, 0.9702, 0.6994], ["O", 0.9759, 0.7553, 0.8586], ["O", 0.005, 0.5022, 0.958], ["Hf", 0.3432, 0.3397, 0.9357], ["O", 0.5204, 0.8632, 0.9081], ["O", 0.1318, 0.5443, 0.8142], ["O", 0.5744, 0.4574, 0.8062]]}, "structure_after_r2scan": {"lattice_angstrom": [[9.567, 5.524, 0.0], [-9.567, 5.524, 0.0], [0.0, 0.0, 46.084]], "sites_fractional": [["Ga", 0.0003, 0.5014, 0.6075], ["Ga", 0.158, 0.8267, 0.6102], ["Ga", 0.9925, 0.9989, 0.6076], ["Ga", 0.1631, 0.3335, 0.6086], ["Ga", 0.3253, 0.6614, 0.6108], ["Ga", 0.3292, 0.1628, 0.6063], ["Ga", 0.4933, 0.4977, 0.6093], ["Ga", 0.6602, 0.8301, 0.6079], ["Ga", 0.4921, 0.9939, 0.608], ["Ga", 0.6598, 0.3311, 0.6075], ["Ga", 0.8257, 0.6648, 0.6097], ["Ga", 0.8291, 0.1686, 0.6089], ["N", 0.1648, 0.667, 0.595], ["N", 0.3248, 0.9929, 0.5946], ["N", 0.1622, 0.1643, 0.5943], ["N", 0.33, 0.5008, 0.5948], ["N", 0.4922, 0.8273, 0.5949], ["N", 0.495, 0.3324, 0.5944], ["N", 0.6606, 0.6639, 0.5947], ["N", 0.8258, 0.0001, 0.5948], ["N", 0.6594, 0.1627, 0.595], ["N", 0.8302, 0.4997, 0.5953], ["N", 0.9947, 0.8307, 0.5955], ["N", 0.9956, 0.3326, 0.5945], ["Ga", 0.1675, 0.6674, 0.5527], ["Ga", 0.3318, 0.9984, 0.5524], ["Ga", 0.166, 0.1667, 0.5523], ["Ga", 0.3333, 0.5007, 0.5528], ["Ga", 0.4985, 0.8318, 0.5527], ["Ga", 0.4996, 0.3339, 0.5522], ["Ga", 0.6659, 0.6661, 0.5526], ["Ga", 0.8322, 0.0003, 0.5525], ["Ga", 0.6658, 0.1659, 0.5526], ["Ga", 0.8333, 0.5006, 0.5527], ["Ga", 0.9997, 0.8328, 0.553], ["Ga", 0.9997, 0.3331, 0.5524], ["N", 0.0, 0.5, 0.5386], ["N", 0.1667, 0.8333, 0.5386], ["N", 0.0, 0.0, 0.5386], ["N", 0.1667, 0.3333, 0.5386], ["N", 0.3333, 0.6667, 0.5386], ["N", 0.3333, 0.1667, 0.5386], ["N", 0.5, 0.5, 0.5386], ["N", 0.6667, 0.8333, 0.5386], ["N", 0.5, 0.0, 0.5386], ["N", 0.6667, 0.3333, 0.5386], ["N", 0.8333, 0.6667, 0.5386], ["N", 0.8333, 0.1667, 0.5386], ["Ga", 0.0, 0.5, 0.4961], ["Ga", 0.1667, 0.8333, 0.4961], ["Ga", 0.0, 0.0, 0.4961], ["Ga", 0.1667, 0.3333, 0.4961], ["Ga", 0.3333, 0.6667, 0.4961], ["Ga", 0.3333, 0.1667, 0.4961], ["Ga", 0.5, 0.5, 0.4961], ["Ga", 0.6667, 0.8333, 0.4961], ["Ga", 0.5, 0.0, 0.4961], ["Ga", 0.6667, 0.3333, 0.4961], ["Ga", 0.8333, 0.6667, 0.4961], ["Ga", 0.8333, 0.1667, 0.4961], ["N", 0.1667, 0.6667, 0.4822], ["N", 0.3333, 1.0, 0.4822], ["N", 0.1667, 0.1667, 0.4822], ["N", 0.3333, 0.5, 0.4822], ["N", 0.5, 0.8333, 0.4822], ["N", 0.5, 0.3333, 0.4822], ["N", 0.6667, 0.6667, 0.4822], ["N", 0.8333, 1.0, 0.4822], ["N", 0.6667, 0.1667, 0.4822], ["N", 0.8333, 0.5, 0.4822], ["N", 0.0, 0.8333, 0.4822], ["N", 1.0, 0.3333, 0.4822], ["Ga", 0.1667, 0.6667, 0.4398], ["Ga", 0.3333, 1.0, 0.4398], ["Ga", 0.1667, 0.1667, 0.4398], ["Ga", 0.3333, 0.5, 0.4398], ["Ga", 0.5, 0.8333, 0.4398], ["Ga", 0.5, 0.3333, 0.4398], ["Ga", 0.6667, 0.6667, 0.4398], ["Ga", 0.8333, 1.0, 0.4398], ["Ga", 0.6667, 0.1667, 0.4398], ["Ga", 0.8333, 0.5, 0.4398], ["Ga", 0.0, 0.8333, 0.4398], ["Ga", 1.0, 0.3333, 0.4398], ["N", 0.0, 0.5, 0.4259], ["N", 0.1667, 0.8333, 0.4259], ["N", 0.0, 0.0, 0.4259], ["N", 0.1667, 0.3333, 0.4259], ["N", 0.3333, 0.6667, 0.4259], ["N", 0.3333, 0.1667, 0.4259], ["N", 0.5, 0.5, 0.4259], ["N", 0.6667, 0.8333, 0.4259], ["N", 0.5, 0.0, 0.4259], ["N", 0.6667, 0.3333, 0.4259], ["N", 0.8333, 0.6667, 0.4259], ["N", 0.8333, 0.1667, 0.4259], ["Ga", 0.0, 0.5, 0.3834], ["Ga", 0.1667, 0.8333, 0.3834], ["Ga", 0.0, 0.0, 0.3834], ["Ga", 0.1667, 0.3333, 0.3834], ["Ga", 0.3333, 0.6667, 0.3834], ["Ga", 0.3333, 0.1667, 0.3834], ["Ga", 0.5, 0.5, 0.3834], ["Ga", 0.6667, 0.8333, 0.3834], ["Ga", 0.5, 0.0, 0.3834], ["Ga", 0.6667, 0.3333, 0.3834], ["Ga", 0.8333, 0.6667, 0.3834], ["Ga", 0.8333, 0.1667, 0.3834], ["N", 0.1667, 0.6667, 0.3695], ["N", 0.3333, 1.0, 0.3695], ["N", 0.1667, 0.1667, 0.3695], ["N", 0.3333, 0.5, 0.3695], ["N", 0.5, 0.8333, 0.3695], ["N", 0.5, 0.3333, 0.3695], ["N", 0.6667, 0.6667, 0.3695], ["N", 0.8333, 1.0, 0.3695], ["N", 0.6667, 0.1667, 0.3695], ["N", 0.8333, 0.5, 0.3695], ["N", 0.0, 0.8333, 0.3695], ["N", 1.0, 0.3333, 0.3695], ["H", 0.3333, 1.0, 0.3474], ["H", 0.1667, 0.1667, 0.3474], ["H", 0.3333, 0.5, 0.3474], ["H", 0.5, 0.8333, 0.3474], ["H", 0.6667, 0.6667, 0.3474], ["H", 0.6667, 0.1667, 0.3474], ["H", 0.8333, 0.5, 0.3474], ["H", 0.0, 0.8333, 0.3474], ["H", 1.0, 0.3333, 0.3474], ["Ga", 0.006, 0.503, 0.9988], ["Ga", 0.1729, 0.836, 0.9991], ["Ga", 0.0073, 0.0038, 0.0023], ["Ga", 0.1745, 0.3381, 0.0006], ["Ga", 0.3363, 0.6673, 0.9982], ["Ga", 0.339, 0.171, 0.001], ["Ga", 0.5068, 0.5038, 0.9989], ["Ga", 0.6704, 0.8359, 0.0019], ["Ga", 0.5057, 0.9993, 0.001], ["Ga", 0.675, 0.3366, 0.0004], ["Ga", 0.8406, 0.6673, 0.0013], ["Ga", 0.8378, 0.1691, 0.0005], ["N", 0.1707, 0.6686, 0.0134], ["N", 0.3391, 0.0024, 0.0136], ["N", 0.173, 0.171, 0.0148], ["N", 0.3404, 0.505, 0.0137], ["N", 0.5018, 0.8316, 0.0141], ["N", 0.5077, 0.3373, 0.0139], ["N", 0.6732, 0.6694, 0.0138], ["N", 0.8385, 0.0036, 0.0147], ["N", 0.671, 0.1667, 0.0144], ["N", 0.8407, 0.5019, 0.0142], ["N", 0.0074, 0.836, 0.0144], ["N", 0.005, 0.3363, 0.0134], ["Ga", 0.1671, 0.6668, 0.0557], ["Ga", 0.3337, 0.0, 0.0561], ["Ga", 0.1678, 0.1677, 0.0568], ["Ga", 0.3346, 0.5013, 0.0559], ["Ga", 0.4993, 0.8324, 0.0564], ["Ga", 0.5012, 0.3343, 0.0561], ["Ga", 0.6671, 0.6664, 0.0562], ["Ga", 0.834, 0.0009, 0.0567], ["Ga", 0.6671, 0.1666, 0.0565], ["Ga", 0.8346, 0.5001, 0.0564], ["Ga", 0.0014, 0.8335, 0.0565], ["Ga", 0.0007, 0.3341, 0.056], ["N", 0.0, 0.5, 0.0702], ["N", 0.1667, 0.8333, 0.0702], ["N", 0.0, 0.0, 0.0702], ["N", 0.1667, 0.3333, 0.0702], ["N", 0.3333, 0.6667, 0.0702], ["N", 0.3333, 0.1667, 0.0702], ["N", 0.5, 0.5, 0.0702], ["N", 0.6667, 0.8333, 0.0702], ["N", 0.5, 0.0, 0.0702], ["N", 0.6667, 0.3333, 0.0702], ["N", 0.8333, 0.6667, 0.0702], ["N", 0.8333, 0.1667, 0.0702], ["Ga", 0.0, 0.5, 0.1127], ["Ga", 0.1667, 0.8333, 0.1127], ["Ga", 0.0, 0.0, 0.1127], ["Ga", 0.1667, 0.3333, 0.1127], ["Ga", 0.3333, 0.6667, 0.1127], ["Ga", 0.3333, 0.1667, 0.1127], ["Ga", 0.5, 0.5, 0.1127], ["Ga", 0.6667, 0.8333, 0.1127], ["Ga", 0.5, 0.0, 0.1127], ["Ga", 0.6667, 0.3333, 0.1127], ["Ga", 0.8333, 0.6667, 0.1127], ["Ga", 0.8333, 0.1667, 0.1127], ["N", 0.1667, 0.6667, 0.1266], ["N", 0.3333, 1.0, 0.1266], ["N", 0.1667, 0.1667, 0.1266], ["N", 0.3333, 0.5, 0.1266], ["N", 0.5, 0.8333, 0.1266], ["N", 0.5, 0.3333, 0.1266], ["N", 0.6667, 0.6667, 0.1266], ["N", 0.8333, 1.0, 0.1266], ["N", 0.6667, 0.1667, 0.1266], ["N", 0.8333, 0.5, 0.1266], ["N", 0.0, 0.8333, 0.1266], ["N", 1.0, 0.3333, 0.1266], ["Ga", 0.1667, 0.6667, 0.1691], ["Ga", 0.3333, 1.0, 0.1691], ["Ga", 0.1667, 0.1667, 0.1691], ["Ga", 0.3333, 0.5, 0.1691], ["Ga", 0.5, 0.8333, 0.1691], ["Ga", 0.5, 0.3333, 0.1691], ["Ga", 0.6667, 0.6667, 0.1691], ["Ga", 0.8333, 1.0, 0.1691], ["Ga", 0.6667, 0.1667, 0.1691], ["Ga", 0.8333, 0.5, 0.1691], ["Ga", 0.0, 0.8333, 0.1691], ["Ga", 1.0, 0.3333, 0.1691], ["N", 0.0, 0.5, 0.183], ["N", 0.1667, 0.8333, 0.183], ["N", 0.0, 0.0, 0.183], ["N", 0.1667, 0.3333, 0.183], ["N", 0.3333, 0.6667, 0.183], ["N", 0.3333, 0.1667, 0.183], ["N", 0.5, 0.5, 0.183], ["N", 0.6667, 0.8333, 0.183], ["N", 0.5, 0.0, 0.183], ["N", 0.6667, 0.3333, 0.183], ["N", 0.8333, 0.6667, 0.183], ["N", 0.8333, 0.1667, 0.183], ["Ga", 0.0, 0.5, 0.2254], ["Ga", 0.1667, 0.8333, 0.2254], ["Ga", 0.0, 0.0, 0.2254], ["Ga", 0.1667, 0.3333, 0.2254], ["Ga", 0.3333, 0.6667, 0.2254], ["Ga", 0.3333, 0.1667, 0.2254], ["Ga", 0.5, 0.5, 0.2254], ["Ga", 0.6667, 0.8333, 0.2254], ["Ga", 0.5, 0.0, 0.2254], ["Ga", 0.6667, 0.3333, 0.2254], ["Ga", 0.8333, 0.6667, 0.2254], ["Ga", 0.8333, 0.1667, 0.2254], ["N", 0.1667, 0.6667, 0.2393], ["N", 0.3333, 1.0, 0.2393], ["N", 0.1667, 0.1667, 0.2393], ["N", 0.3333, 0.5, 0.2393], ["N", 0.5, 0.8333, 0.2393], ["N", 0.5, 0.3333, 0.2393], ["N", 0.6667, 0.6667, 0.2393], ["N", 0.8333, 1.0, 0.2393], ["N", 0.6667, 0.1667, 0.2393], ["N", 0.8333, 0.5, 0.2393], ["N", 0.0, 0.8333, 0.2393], ["N", 1.0, 0.3333, 0.2393], ["H", 0.3333, 1.0, 0.2615], ["H", 0.1667, 0.1667, 0.2615], ["H", 0.3333, 0.5, 0.2615], ["H", 0.5, 0.8333, 0.2615], ["H", 0.6667, 0.6667, 0.2615], ["H", 0.6667, 0.1667, 0.2615], ["H", 0.8333, 0.5, 0.2615], ["H", 0.0, 0.8333, 0.2615], ["H", 1.0, 0.3333, 0.2615], ["O", 0.1403, 0.8125, 0.6518], ["O", 0.7012, 0.6254, 0.7401], ["O", 0.3646, 0.0169, 0.917], ["O", 0.5742, 0.0443, 0.8615], ["O", 0.2947, 0.2826, 0.6943], ["Mg", 0.9293, 0.0809, 0.8342], ["Mg", 0.5044, 0.1406, 0.8879], ["Hf", 0.4329, 0.019, 0.8298], ["O", 0.2979, 0.0428, 0.8027], ["O", 0.3218, 0.6738, 0.9583], ["O", 0.8073, 0.3015, 0.7083], ["O", 0.6316, 0.5029, 0.8612], ["Hf", 0.9213, 0.8799, 0.8785], ["Mg", 0.1891, 0.0158, 0.9352], ["O", 0.5836, 0.1528, 0.7994], ["O", 0.662, 0.3325, 0.6476], ["O", 0.7734, 0.9152, 0.8571], ["Hf", 0.8122, 0.9414, 0.7303], ["O", 0.1459, 0.9941, 0.6906], ["O", 0.006, 0.5068, 0.648], ["O", 0.1846, 0.3419, 0.9607], ["O", 0.2906, 0.7431, 0.7775], ["Mg", 0.48, 0.3108, 0.6723], ["O", 0.4542, 0.9565, 0.6472], ["Mg", 0.306, 0.4679, 0.6747], ["O", 0.5014, 0.9995, 0.7519], ["O", 0.439, 0.5891, 0.7974], ["O", 0.3445, 0.1775, 0.9608], ["O", 0.9625, 0.1206, 0.7057], ["O", 0.0616, 0.0753, 0.8662], ["Hf", 0.6502, 0.6383, 0.6772], ["Hf", 0.6773, 0.5122, 0.9015], ["Hf", 0.1182, 0.6295, 0.6871], ["O", 0.4599, 0.6606, 0.8507], ["Hf", 0.4829, 0.4928, 0.8344], ["O", 0.9133, 0.5585, 0.6952], ["O", 0.8067, 0.8342, 0.6944], ["Hf", 0.6237, 0.1276, 0.72], ["Mg", 0.6908, 0.3699, 0.7911], ["O", 0.8329, 0.1422, 0.8067], ["Mg", 0.3252, 0.8291, 0.7399], ["O", 0.673, 0.8524, 0.7646], ["Hf", 0.8323, 0.361, 0.6665], ["O", 0.5167, 0.9923, 0.9604], ["Hf", 0.3407, 0.6869, 0.8143], ["O", 0.1429, 0.2752, 0.7469], ["Hf", 0.7555, 0.4831, 0.728], ["O", 0.3239, 0.826, 0.6965], ["O", 0.0167, 0.286, 0.8496], ["Mg", 0.4406, 0.1399, 0.7689], ["Hf", 0.6621, 0.0233, 0.7839], ["O", 0.1763, 0.1796, 0.9158], ["Mg", 0.9733, 0.8458, 0.6691], ["O", 0.1252, 0.682, 0.7321], ["Hf", 0.9958, 0.2998, 0.7314], ["Mg", 0.0161, 0.1698, 0.9402], ["O", 0.3009, 0.3371, 0.8486], ["Hf", 0.4868, 0.815, 0.6732], ["O", 0.8481, 0.9959, 0.9159], ["O", 0.3302, 0.1483, 0.6465], ["O", 0.9835, 0.9622, 0.7484], ["O", 0.2597, 0.0668, 0.7493], ["Hf", 0.1467, 0.2887, 0.882], ["O", 0.4944, 0.4938, 0.6494], ["O", 0.0144, 0.8605, 0.9152], ["O", 0.8439, 0.1712, 0.9594], ["Mg", 0.1811, 0.5003, 0.935], ["Hf", 0.8496, 0.3426, 0.9326], ["O", 0.175, 0.3306, 0.6471], ["Hf", 0.313, 0.987, 0.6724], ["O", 0.5124, 0.3259, 0.9131], ["O", 0.4839, 0.6529, 0.6935], ["O", 0.0612, 0.0549, 0.81], ["O", 0.2987, 0.4497, 0.9064], ["O", 0.8272, 0.1877, 0.6496], ["Hf", 0.6285, 0.6481, 0.778], ["O", 0.8459, 0.4998, 0.9096], ["O", 0.6188, 0.2891, 0.747], ["Mg", 0.5147, 0.175, 0.9439], ["O", 0.3124, 0.6518, 0.6519], ["Hf", 0.5774, 0.8652, 0.8628], ["O", 0.8602, 0.6801, 0.9612], ["O", 0.5353, 0.8882, 0.8157], ["O", 0.5023, 0.4977, 0.9595], ["O", 0.6488, 0.8337, 0.6483], ["O", 0.3819, 0.123, 0.8564], ["Mg", 0.8255, 0.0176, 0.6683], ["Hf", 0.34, 0.8332, 0.9321], ["Mg", 0.1627, 0.1636, 0.6616], ["O", 0.0137, 0.3241, 0.913], ["O", 0.3062, 0.8134, 0.8443], ["O", 0.1846, 0.8414, 0.9587], ["O", 0.0109, 0.005, 0.9621], ["Hf", 0.6821, 0.0033, 0.9334], ["O", 0.8123, 0.6829, 0.649], ["Hf", 0.1067, 0.9568, 0.782], ["O", 0.6274, 0.4644, 0.6945], ["Mg", 0.1443, 0.7481, 0.8698], ["O", 0.1755, 0.6944, 0.9085], ["O", 0.0416, 0.7597, 0.7939], ["Mg", 0.2294, 0.1338, 0.8371], ["Mg", 0.0146, 0.6774, 0.9357], ["O", 0.7513, 0.7062, 0.8098], ["O", 0.8449, 0.4428, 0.821], ["O", 0.9824, 0.0074, 0.6472], ["Hf", 0.9585, 0.3556, 0.8154], ["O", 0.1139, 0.4568, 0.7009], ["O", 0.4806, 0.135, 0.6948], ["Hf", 0.8448, 0.8337, 0.9421], ["O", 0.6943, 0.3243, 0.9613], ["O", 0.9969, 0.3955, 0.7698], ["Hf", 0.067, 0.6123, 0.7726], ["O", 0.6907, 0.8571, 0.9617], ["Mg", 0.8805, 0.6474, 0.8228], ["Hf", 0.1662, 0.1388, 0.7231], ["O", 0.7441, 0.7173, 0.9054], ["O", 0.7914, 0.1174, 0.7468], ["O", 0.6744, 0.172, 0.9154], ["O", 0.8559, 0.5281, 0.7656], ["O", 0.6493, 0.9742, 0.6988], ["O", 0.9788, 0.7598, 0.8579], ["O", 0.0074, 0.5018, 0.9579], ["Hf", 0.3543, 0.3482, 0.9357], ["O", 0.5239, 0.8628, 0.9071], ["O", 0.1337, 0.5488, 0.8148], ["O", 0.556, 0.4375, 0.7988]]}, "definitions": "The barrier for holes is the channel's valence edge less the insulator's, and that for electrons is the insulator's conduction edge less the channel's. By our own rule, the glass's valence edge passes over one filled level for every 20 anions, which in oxides usually puts it 0.2 to 0.7 eV under the highest, and with nitrogen can put it further. Its conduction edge passes over up to as many empty levels that are spread over fewer than ten atoms.", "run_times": ["r²SCAN and HSE06 on the channel's crystal (4 atoms): 11 s on 16 vCPUs (Intel Xeon).", "melt, quench and vibrations of the glass with PET-MAD, 6 runs (104 atoms): 1,534 to 2,556 s each on 4 vCPUs (AMD EPYC).", "r²SCAN relaxation of the glass in the DFT code, 6 runs (104 atoms): 89 to 651 s each on 16 vCPUs (AMD EPYC, Intel Xeon).", "levels of the glass in the DFT code, once with HSE06 and twice with dielectric-dependent PBE0, 6 runs (104 atoms): 507 to 1,567 s each on 16 vCPUs (AMD EPYC, Intel Xeon).", "melt and quench of the insulator on the channel with PET-MAD, 10 runs (294 atoms): 1,139 to 3,382 s each on 16 vCPUs (AMD EPYC).", "r²SCAN relaxation of the stack in the DFT code, 10 runs (384 atoms): 464 to 946 s each on 16 vCPUs (AMD EPYC, Intel Xeon)."]}